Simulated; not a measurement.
{"formula": "MnGaAlO4", "space_group": "Cmcm", "property": "band gap and magnetic moments under pressure", "method": {"name": "r²SCAN+U (U = 1.7 eV on Mn), from cells of slightly less and more volume with the shape and atoms relaxed, at 0 K", "program": "dft", "known_error": "In our tests of r²SCAN on nine mostly stiff crystals without moments, the gap's dE/d ln V was on average 1.0 eV from the measured one and its dE/dP 7 meV per GPa, though a soft crystal's error per GPa can be many times that, and those tests say nothing of a magnet's slopes."}, "notes": ["The remaining notes are on the crystal's structure and ground state.", "In our tests on oxides of divalent Mn or Ni, the gap in r²SCAN with a U was mostly too narrow, by up to 1.8 eV.", "r²SCAN+U can choose the wrong magnetic order, or give one to a crystal that really has none."], "values": {"gap_slope_with_pressure_meV_per_GPa": -20.0, "gap_slope_with_log_volume_eV": 2.95, "least_direct_gap_slope_with_log_volume_eV": 2.96, "log_moment_slope_with_log_volume": 0.07, "hydrostatic_bulk_modulus_GPa": 147}, "structure": {"cell": {"a": 5.855, "b": 8.893, "c": 6.055}, "sites": [["Mn", "4a", 0, 0, 0], ["Ga", "4c", 0, 0.3493, 0.25], ["Al", "4c", 0, 0.6462, 0.25], ["O", "8f", 0, 0.2448, 0.5089], ["O", "8g", 0.2229, 0.506, 0.25]], "relaxed_in": "r²SCAN+U (U = 1.7 eV on Mn)", "starting_structure": "a calculated one from the Alexandria database"}, "ground_state": {"method": "r²SCAN+U", "program": "dft", "energy_above_hull_meV_per_atom": 106, "band_gap_eV": 1.86, "magnetic_order": "antiferromagnetic"}, "notes_on_the_results": {"notes": ["With 2% less and more volume (steps of 0.02 in ln V), and the shape and atoms relaxed, in the same magnetic order, the pressure changes by +3.08 and −2.81 GPa, which is a bulk modulus of 147 GPa. Each 1% of volume changes a by 0.46%, b by 0.28% and c by 0.26%.", "The r²SCAN+U gap changes by −61 meV when squeezed and by +57 meV when stretched, so dE/d ln V is 2.95 eV and dE/dP is −20.0 meV per GPa.", "The gap stays direct, so the least direct gap has nearly the same slope.", "The integral of the spin density's size, which is 0.70 μB per atom, changes by −0.15% when squeezed and by +0.14% when stretched, so d ln m/d ln V is 0.07."]}, "run_times": {"this_property": ["r²SCAN+U relaxation in a fixed cell, 6 runs (14 atoms, 240 k-points, spin-polarised): from 10 s (1 step) to 41 s (4 steps) on 16 vCPUs, summing to 2.4 min.", "r²SCAN+U single point with band energies, 3 runs (14 atoms, 240 k-points, bands at 42 k-points, spin-polarised): 11 to 21 s each on 16 vCPUs, summing to 48 s.", "Together these used 51 vCPU-minutes."]}}